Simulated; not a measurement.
{"material": "amorphous Y₀.₇La₀.₃O₁.₅ on GaN", "family": "amorphous insulators on GaN and silicon carbide", "design": {"channel": "GaN", "host": "Y", "guest": "La", "share": 0.3, "nitrogen": 0}, "what": "one periodic stack of amorphous Y₀.₇La₀.₃O₁.₅ and GaN(0001), with two interfaces", "formula": "Ga120La12Y28H18N120O69", "method": "Quenched from the melt with the learned potential PET-MAD, and partly relaxed in r²SCAN with the channel's inner planes held. The barriers use this stack's line-up, HSE06 edges for the channel, and dielectric-dependent PBE0 edges for the vibrating glass. The channel is two mirrored halves, whose backs are capped with hydrogen and face each other across a gap.", "check_against_measurements": {"summary": "Barriers for holes were compared with 18 photoemission values from three groups, mostly of simple oxides on GaN. A change of insulator within one group's values was 0.63 eV off, against 1.03 eV for predicting no change, but among the metal oxides alone it was hardly better than predicting no change. Barriers for electrons failed the same check (1.6 eV off, no better than no change), and oxynitrides, the interface's own dipole and the other properties are unchecked.", "properties": {"barrier for holes": {"bar": "missed, with an error in a change of 0.63 eV, where 0.5 was allowed and predicting no change gives 1.03", "least_change_taken_as_resolved": "0.65 eV"}}, "failed": {"barrier for electrons": "an error in a change of 1.63 eV, against a bar of 0.50 and 1.60 for predicting no change"}}, "known_limit": "Against 12 measured cases on GaN and SiC, ten of this method's conduction edges were within about 0.8 eV, as often high as low. MgO's was about 3 eV too low, and that of an oxide of Al and Ti 1.5 eV too high. So a change in the barrier for electrons between insulators was no better than predicting none.", "caveats": ["By our own rule, a cell is partly crystallised if its cations' strongest Bragg peak is over half a perfect crystal's. Glassy ones have 0.15 to 0.4 of it, and some lie between.", "The hybrid's gaps of these glasses can miss those of real films by about 2 eV either way. Silica's is 9.9 eV against a measured 8.9 (Afanas'ev and Stesmans, 2000), and MgO's barriers on GaN are 2.3 eV for holes and 0.1 for electrons, against a measured 1.2 and 2.8 (Supardan and colleagues, 2019)."], "quench_ps": 13.8, "partly_crystallised": false, "strongest_bragg_peak_of_the_cations": 0.314, "barriers_ev": {"electrons": 1.731, "holes": 0.542}, "r2scan_gap_at_one_k_point_ev": 2.178, "largest_force_left_ev_angstrom": 0.074, "structure_from_learned_potential": {"lattice_angstrom": [[9.567, 5.524, 0.0], [-9.567, 5.524, 0.0], [0.0, 0.0, 46.435]], "sites_fractional": [["Ga", 0.0021, 0.5015, 0.595], ["Ga", 0.1608, 0.8379, 0.6048], ["Ga", 0.0042, 0.0054, 0.603], ["Ga", 0.1656, 0.3282, 0.6062], ["Ga", 0.33, 0.662, 0.6073], ["Ga", 0.3409, 0.1717, 0.6068], ["Ga", 0.4953, 0.5069, 0.6047], ["Ga", 0.676, 0.8388, 0.6045], ["Ga", 0.4903, 0.9859, 0.605], ["Ga", 0.6613, 0.3283, 0.604], ["Ga", 0.8246, 0.6569, 0.604], ["Ga", 0.8274, 0.1743, 0.6022], ["N", 0.1687, 0.6721, 0.5912], ["N", 0.3305, 1.0, 0.5913], ["N", 0.1737, 0.1688, 0.5905], ["N", 0.3256, 0.4975, 0.591], ["N", 0.4994, 0.8247, 0.5914], ["N", 0.5006, 0.3404, 0.591], ["N", 0.6661, 0.6679, 0.5902], ["N", 0.8372, 0.0093, 0.5903], ["N", 0.6539, 0.1588, 0.5898], ["N", 0.831, 0.495, 0.5896], ["N", 0.9909, 0.829, 0.5907], ["N", 0.0026, 0.3343, 0.5896], ["Ga", 0.1704, 0.6703, 0.5477], ["Ga", 0.3337, 0.0013, 0.5489], ["Ga", 0.1687, 0.1674, 0.5486], ["Ga", 0.3322, 0.4997, 0.5489], ["Ga", 0.5002, 0.8321, 0.549], ["Ga", 0.499, 0.334, 0.5488], ["Ga", 0.6661, 0.6668, 0.5483], ["Ga", 0.8336, 0.0006, 0.5482], ["Ga", 0.6641, 0.1651, 0.5481], ["Ga", 0.8308, 0.4994, 0.547], ["Ga", 0.9987, 0.8328, 0.5484], ["Ga", 0.001, 0.3311, 0.5471], ["N", 0.0, 0.5, 0.5345], ["N", 0.1667, 0.8333, 0.5345], ["N", 0.0, 0.0, 0.5345], ["N", 0.1667, 0.3333, 0.5345], ["N", 0.3333, 0.6667, 0.5345], ["N", 0.3333, 0.1667, 0.5345], ["N", 0.5, 0.5, 0.5345], ["N", 0.6667, 0.8333, 0.5345], ["N", 0.5, 0.0, 0.5345], ["N", 0.6667, 0.3333, 0.5345], ["N", 0.8333, 0.6667, 0.5345], ["N", 0.8333, 0.1667, 0.5345], ["Ga", 0.0, 0.5, 0.4924], ["Ga", 0.1667, 0.8333, 0.4924], ["Ga", 0.0, 0.0, 0.4924], ["Ga", 0.1667, 0.3333, 0.4924], ["Ga", 0.3333, 0.6667, 0.4924], ["Ga", 0.3333, 0.1667, 0.4924], ["Ga", 0.5, 0.5, 0.4924], ["Ga", 0.6667, 0.8333, 0.4924], ["Ga", 0.5, 0.0, 0.4924], ["Ga", 0.6667, 0.3333, 0.4924], ["Ga", 0.8333, 0.6667, 0.4924], ["Ga", 0.8333, 0.1667, 0.4924], ["N", 0.1667, 0.6667, 0.4786], ["N", 0.3333, 1.0, 0.4786], ["N", 0.1667, 0.1667, 0.4786], ["N", 0.3333, 0.5, 0.4786], ["N", 0.5, 0.8333, 0.4786], ["N", 0.5, 0.3333, 0.4786], ["N", 0.6667, 0.6667, 0.4786], ["N", 0.8333, 1.0, 0.4786], ["N", 0.6667, 0.1667, 0.4786], ["N", 0.8333, 0.5, 0.4786], ["N", 0.0, 0.8333, 0.4786], ["N", 1.0, 0.3333, 0.4786], ["Ga", 0.1667, 0.6667, 0.4364], ["Ga", 0.3333, 1.0, 0.4364], ["Ga", 0.1667, 0.1667, 0.4364], ["Ga", 0.3333, 0.5, 0.4364], ["Ga", 0.5, 0.8333, 0.4364], ["Ga", 0.5, 0.3333, 0.4364], ["Ga", 0.6667, 0.6667, 0.4364], ["Ga", 0.8333, 1.0, 0.4364], ["Ga", 0.6667, 0.1667, 0.4364], ["Ga", 0.8333, 0.5, 0.4364], ["Ga", 0.0, 0.8333, 0.4364], ["Ga", 1.0, 0.3333, 0.4364], ["N", 0.0, 0.5, 0.4227], ["N", 0.1667, 0.8333, 0.4227], ["N", 0.0, 0.0, 0.4227], ["N", 0.1667, 0.3333, 0.4227], ["N", 0.3333, 0.6667, 0.4227], ["N", 0.3333, 0.1667, 0.4227], ["N", 0.5, 0.5, 0.4227], ["N", 0.6667, 0.8333, 0.4227], ["N", 0.5, 0.0, 0.4227], ["N", 0.6667, 0.3333, 0.4227], ["N", 0.8333, 0.6667, 0.4227], ["N", 0.8333, 0.1667, 0.4227], ["Ga", 0.0, 0.5, 0.3805], ["Ga", 0.1667, 0.8333, 0.3805], ["Ga", 0.0, 0.0, 0.3805], ["Ga", 0.1667, 0.3333, 0.3805], ["Ga", 0.3333, 0.6667, 0.3805], ["Ga", 0.3333, 0.1667, 0.3805], ["Ga", 0.5, 0.5, 0.3805], ["Ga", 0.6667, 0.8333, 0.3805], ["Ga", 0.5, 0.0, 0.3805], ["Ga", 0.6667, 0.3333, 0.3805], ["Ga", 0.8333, 0.6667, 0.3805], ["Ga", 0.8333, 0.1667, 0.3805], ["N", 0.1667, 0.6667, 0.3667], ["N", 0.3333, 1.0, 0.3667], ["N", 0.1667, 0.1667, 0.3667], ["N", 0.3333, 0.5, 0.3667], ["N", 0.5, 0.8333, 0.3667], ["N", 0.5, 0.3333, 0.3667], ["N", 0.6667, 0.6667, 0.3667], ["N", 0.8333, 1.0, 0.3667], ["N", 0.6667, 0.1667, 0.3667], ["N", 0.8333, 0.5, 0.3667], ["N", 0.0, 0.8333, 0.3667], ["N", 1.0, 0.3333, 0.3667], ["H", 0.3333, 1.0, 0.3448], ["H", 0.1667, 0.1667, 0.3448], ["H", 0.3333, 0.5, 0.3448], ["H", 0.5, 0.8333, 0.3448], ["H", 0.6667, 0.6667, 0.3448], ["H", 0.6667, 0.1667, 0.3448], ["H", 0.8333, 0.5, 0.3448], ["H", 0.0, 0.8333, 0.3448], ["H", 1.0, 0.3333, 0.3448], ["Ga", 0.0046, 0.4941, 0.9972], ["Ga", 0.174, 0.8326, 0.9976], ["Ga", 0.9984, 0.9983, 0.998], ["Ga", 0.1761, 0.3336, 0.9965], ["Ga", 0.334, 0.663, 0.0095], ["Ga", 0.3382, 0.1665, 0.9984], ["Ga", 0.5113, 0.503, 0.0009], ["Ga", 0.6573, 0.8307, 0.9998], ["Ga", 0.4995, 0.0012, 0.0009], ["Ga", 0.6703, 0.3358, 0.0006], ["Ga", 0.8432, 0.6661, 0.9998], ["Ga", 0.8348, 0.1661, 0.0079], ["N", 0.1652, 0.6625, 0.0135], ["N", 0.3337, 0.9998, 0.014], ["N", 0.1683, 0.1655, 0.0122], ["N", 0.3387, 0.4978, 0.0142], ["N", 0.4972, 0.8343, 0.0159], ["N", 0.5024, 0.3318, 0.0143], ["N", 0.6765, 0.6734, 0.0139], ["N", 0.8294, 0.9953, 0.0134], ["N", 0.6678, 0.1664, 0.0148], ["N", 0.8413, 0.4987, 0.0138], ["N", 0.0081, 0.8358, 0.0127], ["N", 0.0073, 0.3307, 0.0131], ["Ga", 0.1637, 0.6668, 0.0564], ["Ga", 0.3324, 0.0001, 0.0556], ["Ga", 0.1671, 0.1663, 0.0546], ["Ga", 0.3338, 0.4968, 0.0569], ["Ga", 0.5018, 0.8356, 0.0576], ["Ga", 0.4996, 0.3322, 0.0559], ["Ga", 0.6686, 0.6676, 0.0557], ["Ga", 0.8335, 0.9975, 0.0564], ["Ga", 0.6653, 0.167, 0.0571], ["Ga", 0.8344, 0.5001, 0.0556], ["Ga", 0.0014, 0.8339, 0.055], ["Ga", 0.0034, 0.3356, 0.0561], ["N", 0.0, 0.5, 0.0697], ["N", 0.1667, 0.8333, 0.0697], ["N", 0.0, 0.0, 0.0697], ["N", 0.1667, 0.3333, 0.0697], ["N", 0.3333, 0.6667, 0.0697], ["N", 0.3333, 0.1667, 0.0697], ["N", 0.5, 0.5, 0.0697], ["N", 0.6667, 0.8333, 0.0697], ["N", 0.5, 0.0, 0.0697], ["N", 0.6667, 0.3333, 0.0697], ["N", 0.8333, 0.6667, 0.0697], ["N", 0.8333, 0.1667, 0.0697], ["Ga", 0.0, 0.5, 0.1119], ["Ga", 0.1667, 0.8333, 0.1119], ["Ga", 0.0, 0.0, 0.1119], ["Ga", 0.1667, 0.3333, 0.1119], ["Ga", 0.3333, 0.6667, 0.1119], ["Ga", 0.3333, 0.1667, 0.1119], ["Ga", 0.5, 0.5, 0.1119], ["Ga", 0.6667, 0.8333, 0.1119], ["Ga", 0.5, 0.0, 0.1119], ["Ga", 0.6667, 0.3333, 0.1119], ["Ga", 0.8333, 0.6667, 0.1119], ["Ga", 0.8333, 0.1667, 0.1119], ["N", 0.1667, 0.6667, 0.1256], ["N", 0.3333, 1.0, 0.1256], ["N", 0.1667, 0.1667, 0.1256], ["N", 0.3333, 0.5, 0.1256], ["N", 0.5, 0.8333, 0.1256], ["N", 0.5, 0.3333, 0.1256], ["N", 0.6667, 0.6667, 0.1256], ["N", 0.8333, 1.0, 0.1256], ["N", 0.6667, 0.1667, 0.1256], ["N", 0.8333, 0.5, 0.1256], ["N", 0.0, 0.8333, 0.1256], ["N", 1.0, 0.3333, 0.1256], ["Ga", 0.1667, 0.6667, 0.1678], ["Ga", 0.3333, 1.0, 0.1678], ["Ga", 0.1667, 0.1667, 0.1678], ["Ga", 0.3333, 0.5, 0.1678], ["Ga", 0.5, 0.8333, 0.1678], ["Ga", 0.5, 0.3333, 0.1678], ["Ga", 0.6667, 0.6667, 0.1678], ["Ga", 0.8333, 1.0, 0.1678], ["Ga", 0.6667, 0.1667, 0.1678], ["Ga", 0.8333, 0.5, 0.1678], ["Ga", 0.0, 0.8333, 0.1678], ["Ga", 1.0, 0.3333, 0.1678], ["N", 0.0, 0.5, 0.1816], ["N", 0.1667, 0.8333, 0.1816], ["N", 0.0, 0.0, 0.1816], ["N", 0.1667, 0.3333, 0.1816], ["N", 0.3333, 0.6667, 0.1816], ["N", 0.3333, 0.1667, 0.1816], ["N", 0.5, 0.5, 0.1816], ["N", 0.6667, 0.8333, 0.1816], ["N", 0.5, 0.0, 0.1816], ["N", 0.6667, 0.3333, 0.1816], ["N", 0.8333, 0.6667, 0.1816], ["N", 0.8333, 0.1667, 0.1816], ["Ga", 0.0, 0.5, 0.2237], ["Ga", 0.1667, 0.8333, 0.2237], ["Ga", 0.0, 0.0, 0.2237], ["Ga", 0.1667, 0.3333, 0.2237], ["Ga", 0.3333, 0.6667, 0.2237], ["Ga", 0.3333, 0.1667, 0.2237], ["Ga", 0.5, 0.5, 0.2237], ["Ga", 0.6667, 0.8333, 0.2237], ["Ga", 0.5, 0.0, 0.2237], ["Ga", 0.6667, 0.3333, 0.2237], ["Ga", 0.8333, 0.6667, 0.2237], ["Ga", 0.8333, 0.1667, 0.2237], ["N", 0.1667, 0.6667, 0.2375], ["N", 0.3333, 1.0, 0.2375], ["N", 0.1667, 0.1667, 0.2375], ["N", 0.3333, 0.5, 0.2375], ["N", 0.5, 0.8333, 0.2375], ["N", 0.5, 0.3333, 0.2375], ["N", 0.6667, 0.6667, 0.2375], ["N", 0.8333, 1.0, 0.2375], ["N", 0.6667, 0.1667, 0.2375], ["N", 0.8333, 0.5, 0.2375], ["N", 0.0, 0.8333, 0.2375], ["N", 1.0, 0.3333, 0.2375], ["H", 0.3333, 1.0, 0.2595], ["H", 0.1667, 0.1667, 0.2595], ["H", 0.3333, 0.5, 0.2595], ["H", 0.5, 0.8333, 0.2595], ["H", 0.6667, 0.6667, 0.2595], ["H", 0.6667, 0.1667, 0.2595], ["H", 0.8333, 0.5, 0.2595], ["H", 0.0, 0.8333, 0.2595], ["H", 1.0, 0.3333, 0.2595], ["O", 0.2067, 0.2005, 0.9088], ["O", 0.5329, 0.9773, 0.9028], ["Y", 0.3313, 0.1955, 0.8704], ["La", 0.6307, 0.3422, 0.7446], ["Y", 0.1892, 0.4496, 0.6792], ["Y", 0.5479, 0.1216, 0.6704], ["O", 0.9423, 0.7279, 0.8457], ["O", 0.8873, 0.3814, 0.7434], ["La", 0.0393, 0.2773, 0.9207], ["La", 0.4688, 0.3575, 0.8083], ["Y", 0.5276, 0.6214, 0.7472], ["O", 0.6785, 0.0372, 0.6931], ["O", 0.5432, 0.5147, 0.9629], ["O", 0.9152, 0.3869, 0.8458], ["O", 0.6772, 0.3443, 0.6961], ["O", 0.9688, 0.1327, 0.869], ["O", 0.6618, 0.4797, 0.8397], ["O", 0.1472, 0.3049, 0.6455], ["O", 0.3334, 0.3762, 0.8501], ["Y", 0.4317, 0.9151, 0.7349], ["Y", 0.2051, 0.9423, 0.793], ["O", 0.5881, 0.9799, 0.8371], ["O", 0.8053, 0.6056, 0.7488], ["La", 0.9601, 0.0577, 0.793], ["La", 0.079, 0.6261, 0.8588], ["La", 0.2056, 0.1337, 0.6787], ["O", 0.8241, 0.218, 0.6403], ["O", 0.5044, 0.2761, 0.9024], ["O", 0.3964, 0.1262, 0.7833], ["O", 0.151, 0.4372, 0.8888], ["O", 0.8344, 0.8494, 0.8943], ["O", 0.3969, 0.7479, 0.704], ["Y", 0.3749, 0.5841, 0.871], ["Y", 0.7106, 0.3429, 0.8668], ["La", 0.1509, 0.9865, 0.9334], ["O", 0.3077, 0.6455, 0.6475], ["O", 0.1057, 0.3057, 0.7969], ["O", 0.2652, 0.3349, 0.7043], ["Y", 0.2158, 0.3331, 0.7513], ["La", 0.7134, 0.721, 0.9379], ["O", 0.2063, 0.8293, 0.9585], ["O", 0.8611, 0.6585, 0.9605], ["O", 0.2257, 0.5626, 0.8334], ["O", 0.7136, 0.8338, 0.7599], ["O", 0.252, 0.8291, 0.8258], ["Y", 0.8203, 0.157, 0.7313], ["Y", 0.5773, 0.1645, 0.9304], ["O", 0.0039, 0.1349, 0.7462], ["O", 0.5229, 0.5724, 0.9043], ["Y", 0.7142, 0.6486, 0.8686], ["O", 0.9758, 0.9918, 0.9589], ["O", 0.3755, 0.1875, 0.6466], ["O", 0.8032, 0.6162, 0.6441], ["Y", 0.0146, 0.6238, 0.7364], ["Y", 0.8563, 0.481, 0.9356], ["O", 0.6092, 0.12, 0.7475], ["Y", 0.8665, 0.0765, 0.6649], ["O", 0.4711, 0.8577, 0.7817], ["O", 0.2119, 0.355, 0.9579], ["O", 0.4931, 0.1694, 0.8462], ["Y", 0.9409, 0.8132, 0.6646], ["Y", 0.3996, 0.3649, 0.9329], ["Y", 0.8671, 0.3901, 0.6715], ["O", 0.0204, 0.4715, 0.9585], ["La", 0.3893, 0.798, 0.9357], ["O", 0.5798, 0.6067, 0.7951], ["O", 0.222, 0.8024, 0.7555], ["O", 0.0221, 0.6046, 0.7893], ["Y", 0.8815, 0.8395, 0.7336], ["Y", 0.259, 0.6747, 0.7907], ["O", 0.9361, 0.9699, 0.6952], ["O", 0.7856, 0.1163, 0.7906], ["O", 0.4607, 0.9384, 0.6439], ["O", 0.7881, 0.2742, 0.9093], ["Y", 0.6104, 0.4765, 0.6683], ["O", 0.361, 0.0045, 0.6977], ["O", 0.5974, 0.8076, 0.962], ["O", 0.5759, 0.7375, 0.8543], ["O", 0.621, 0.6429, 0.7007], ["O", 0.0714, 0.5661, 0.6878], ["O", 0.9594, 0.2763, 0.6923], ["O", 0.9964, 0.8741, 0.7752], ["Y", 0.3959, 0.9377, 0.8622], ["O", 0.7194, 0.8625, 0.6437], ["O", 0.8262, 0.8858, 0.8288], ["O", 0.4934, 0.5443, 0.6438], ["O", 0.6855, 0.3389, 0.7935], ["La", 0.8271, 0.6515, 0.7991], ["O", 0.3014, 0.5548, 0.7568], ["Y", 0.2501, 0.7878, 0.6742], ["Y", 0.0115, 0.942, 0.8594], ["La", 0.9132, 0.3644, 0.7938], ["O", 0.6867, 0.3308, 0.9619], ["O", 0.6637, 0.3315, 0.6432], ["Y", 0.5721, 0.0948, 0.7977], ["O", 0.021, 0.0177, 0.6425], ["O", 0.3016, 0.7332, 0.8877], ["O", 0.4395, 0.3901, 0.7568], ["O", 0.8127, 0.5412, 0.8935], ["O", 0.5043, 0.9986, 0.9621], ["O", 0.2119, 0.9656, 0.883], ["O", 0.0133, 0.7741, 0.7052], ["La", 0.7288, 0.9805, 0.8732], ["Y", 0.6225, 0.8215, 0.8071], ["O", 0.161, 0.0783, 0.827], ["Y", 0.534, 0.7448, 0.6702], ["Y", 0.1115, 0.3265, 0.8448], ["O", 0.132, 0.8345, 0.6439], ["O", 0.351, 0.1659, 0.9587]]}, "structure_after_r2scan": {"lattice_angstrom": [[9.567, 5.524, 0.0], [-9.567, 5.524, 0.0], [0.0, 0.0, 46.435]], "sites_fractional": [["Ga", 0.9992, 0.4994, 0.5971], ["Ga", 0.1577, 0.837, 0.6053], ["Ga", 0.0012, 0.0046, 0.6037], ["Ga", 0.1661, 0.3289, 0.6057], ["Ga", 0.3253, 0.661, 0.6072], ["Ga", 0.3386, 0.1721, 0.6063], ["Ga", 0.4939, 0.508, 0.6038], ["Ga", 0.6701, 0.8397, 0.6041], ["Ga", 0.4881, 0.9865, 0.6056], ["Ga", 0.663, 0.3294, 0.6053], ["Ga", 0.8222, 0.6587, 0.604], ["Ga", 0.8328, 0.1806, 0.6028], ["N", 0.1649, 0.6714, 0.5914], ["N", 0.3282, 0.0001, 0.5913], ["N", 0.1708, 0.1669, 0.5905], ["N", 0.3243, 0.4987, 0.5903], ["N", 0.4945, 0.825, 0.5912], ["N", 0.5013, 0.3408, 0.5912], ["N", 0.6644, 0.6704, 0.5898], ["N", 0.8355, 0.0106, 0.5906], ["N", 0.6556, 0.1598, 0.5907], ["N", 0.8301, 0.4961, 0.5901], ["N", 0.9891, 0.83, 0.5905], ["N", 0.0056, 0.3369, 0.5886], ["Ga", 0.1691, 0.6695, 0.5483], ["Ga", 0.3331, 0.0009, 0.5492], ["Ga", 0.1681, 0.1671, 0.5488], ["Ga", 0.3317, 0.4999, 0.5488], ["Ga", 0.4992, 0.832, 0.5491], ["Ga", 0.4996, 0.3342, 0.5492], ["Ga", 0.6661, 0.6673, 0.5483], ["Ga", 0.8337, 0.0012, 0.5486], ["Ga", 0.6642, 0.1651, 0.5488], ["Ga", 0.8311, 0.4994, 0.5476], ["Ga", 0.9985, 0.833, 0.5487], ["Ga", 0.0016, 0.3323, 0.5471], ["N", 0.0, 0.5, 0.5345], ["N", 0.1667, 0.8333, 0.5345], ["N", 0.0, 0.0, 0.5345], ["N", 0.1667, 0.3333, 0.5345], ["N", 0.3333, 0.6667, 0.5345], ["N", 0.3333, 0.1667, 0.5345], ["N", 0.5, 0.5, 0.5345], ["N", 0.6667, 0.8333, 0.5345], ["N", 0.5, 0.0, 0.5345], ["N", 0.6667, 0.3333, 0.5345], ["N", 0.8333, 0.6667, 0.5345], ["N", 0.8333, 0.1667, 0.5345], ["Ga", 0.0, 0.5, 0.4924], ["Ga", 0.1667, 0.8333, 0.4924], ["Ga", 0.0, 0.0, 0.4924], ["Ga", 0.1667, 0.3333, 0.4924], ["Ga", 0.3333, 0.6667, 0.4924], ["Ga", 0.3333, 0.1667, 0.4924], ["Ga", 0.5, 0.5, 0.4924], ["Ga", 0.6667, 0.8333, 0.4924], ["Ga", 0.5, 0.0, 0.4924], ["Ga", 0.6667, 0.3333, 0.4924], ["Ga", 0.8333, 0.6667, 0.4924], ["Ga", 0.8333, 0.1667, 0.4924], ["N", 0.1667, 0.6667, 0.4786], ["N", 0.3333, 1.0, 0.4786], ["N", 0.1667, 0.1667, 0.4786], ["N", 0.3333, 0.5, 0.4786], ["N", 0.5, 0.8333, 0.4786], ["N", 0.5, 0.3333, 0.4786], ["N", 0.6667, 0.6667, 0.4786], ["N", 0.8333, 1.0, 0.4786], ["N", 0.6667, 0.1667, 0.4786], ["N", 0.8333, 0.5, 0.4786], ["N", 0.0, 0.8333, 0.4786], ["N", 1.0, 0.3333, 0.4786], ["Ga", 0.1667, 0.6667, 0.4364], ["Ga", 0.3333, 1.0, 0.4364], ["Ga", 0.1667, 0.1667, 0.4364], ["Ga", 0.3333, 0.5, 0.4364], ["Ga", 0.5, 0.8333, 0.4364], ["Ga", 0.5, 0.3333, 0.4364], ["Ga", 0.6667, 0.6667, 0.4364], ["Ga", 0.8333, 1.0, 0.4364], ["Ga", 0.6667, 0.1667, 0.4364], ["Ga", 0.8333, 0.5, 0.4364], ["Ga", 0.0, 0.8333, 0.4364], ["Ga", 1.0, 0.3333, 0.4364], ["N", 0.0, 0.5, 0.4227], ["N", 0.1667, 0.8333, 0.4227], ["N", 0.0, 0.0, 0.4227], ["N", 0.1667, 0.3333, 0.4227], ["N", 0.3333, 0.6667, 0.4227], ["N", 0.3333, 0.1667, 0.4227], ["N", 0.5, 0.5, 0.4227], ["N", 0.6667, 0.8333, 0.4227], ["N", 0.5, 0.0, 0.4227], ["N", 0.6667, 0.3333, 0.4227], ["N", 0.8333, 0.6667, 0.4227], ["N", 0.8333, 0.1667, 0.4227], ["Ga", 0.0, 0.5, 0.3805], ["Ga", 0.1667, 0.8333, 0.3805], ["Ga", 0.0, 0.0, 0.3805], ["Ga", 0.1667, 0.3333, 0.3805], ["Ga", 0.3333, 0.6667, 0.3805], ["Ga", 0.3333, 0.1667, 0.3805], ["Ga", 0.5, 0.5, 0.3805], ["Ga", 0.6667, 0.8333, 0.3805], ["Ga", 0.5, 0.0, 0.3805], ["Ga", 0.6667, 0.3333, 0.3805], ["Ga", 0.8333, 0.6667, 0.3805], ["Ga", 0.8333, 0.1667, 0.3805], ["N", 0.1667, 0.6667, 0.3667], ["N", 0.3333, 1.0, 0.3667], ["N", 0.1667, 0.1667, 0.3667], ["N", 0.3333, 0.5, 0.3667], ["N", 0.5, 0.8333, 0.3667], ["N", 0.5, 0.3333, 0.3667], ["N", 0.6667, 0.6667, 0.3667], ["N", 0.8333, 1.0, 0.3667], ["N", 0.6667, 0.1667, 0.3667], ["N", 0.8333, 0.5, 0.3667], ["N", 0.0, 0.8333, 0.3667], ["N", 1.0, 0.3333, 0.3667], ["H", 0.3333, 1.0, 0.3448], ["H", 0.1667, 0.1667, 0.3448], ["H", 0.3333, 0.5, 0.3448], ["H", 0.5, 0.8333, 0.3448], ["H", 0.6667, 0.6667, 0.3448], ["H", 0.6667, 0.1667, 0.3448], ["H", 0.8333, 0.5, 0.3448], ["H", 0.0, 0.8333, 0.3448], ["H", 1.0, 0.3333, 0.3448], ["Ga", 0.003, 0.4928, 0.9968], ["Ga", 0.174, 0.8327, 0.9972], ["Ga", 0.9972, 0.9986, 0.9978], ["Ga", 0.1753, 0.3333, 0.9967], ["Ga", 0.3352, 0.6639, 0.0086], ["Ga", 0.3379, 0.1663, 0.9979], ["Ga", 0.5105, 0.5021, 0.0004], ["Ga", 0.6568, 0.83, 0.9992], ["Ga", 0.4998, 0.0014, 0.0006], ["Ga", 0.6692, 0.3359, 0.0003], ["Ga", 0.8431, 0.6664, 0.9991], ["Ga", 0.8345, 0.1663, 0.0073], ["N", 0.1653, 0.6618, 0.0131], ["N", 0.3339, 0.9999, 0.0139], ["N", 0.1681, 0.165, 0.0122], ["N", 0.339, 0.4985, 0.014], ["N", 0.498, 0.8349, 0.0158], ["N", 0.5015, 0.3313, 0.0143], ["N", 0.6761, 0.6726, 0.0136], ["N", 0.8286, 0.9953, 0.0134], ["N", 0.6681, 0.1672, 0.0147], ["N", 0.8406, 0.499, 0.0136], ["N", 0.0079, 0.8361, 0.0125], ["N", 0.0069, 0.3306, 0.0133], ["Ga", 0.1638, 0.6667, 0.056], ["Ga", 0.3324, 0.0003, 0.0553], ["Ga", 0.1672, 0.1661, 0.0544], ["Ga", 0.334, 0.4971, 0.0565], ["Ga", 0.5016, 0.8355, 0.0573], ["Ga", 0.4994, 0.3321, 0.0557], ["Ga", 0.6687, 0.6675, 0.0553], ["Ga", 0.8332, 0.9974, 0.0561], ["Ga", 0.6653, 0.1671, 0.0567], ["Ga", 0.8343, 0.5003, 0.0553], ["Ga", 0.0013, 0.8339, 0.0546], ["Ga", 0.0032, 0.3354, 0.0559], ["N", 0.0, 0.5, 0.0697], ["N", 0.1667, 0.8333, 0.0697], ["N", 0.0, 0.0, 0.0697], ["N", 0.1667, 0.3333, 0.0697], ["N", 0.3333, 0.6667, 0.0697], ["N", 0.3333, 0.1667, 0.0697], ["N", 0.5, 0.5, 0.0697], ["N", 0.6667, 0.8333, 0.0697], ["N", 0.5, 0.0, 0.0697], ["N", 0.6667, 0.3333, 0.0697], ["N", 0.8333, 0.6667, 0.0697], ["N", 0.8333, 0.1667, 0.0697], ["Ga", 0.0, 0.5, 0.1119], ["Ga", 0.1667, 0.8333, 0.1119], ["Ga", 0.0, 0.0, 0.1119], ["Ga", 0.1667, 0.3333, 0.1119], ["Ga", 0.3333, 0.6667, 0.1119], ["Ga", 0.3333, 0.1667, 0.1119], ["Ga", 0.5, 0.5, 0.1119], ["Ga", 0.6667, 0.8333, 0.1119], ["Ga", 0.5, 0.0, 0.1119], ["Ga", 0.6667, 0.3333, 0.1119], ["Ga", 0.8333, 0.6667, 0.1119], ["Ga", 0.8333, 0.1667, 0.1119], ["N", 0.1667, 0.6667, 0.1256], ["N", 0.3333, 1.0, 0.1256], ["N", 0.1667, 0.1667, 0.1256], ["N", 0.3333, 0.5, 0.1256], ["N", 0.5, 0.8333, 0.1256], ["N", 0.5, 0.3333, 0.1256], ["N", 0.6667, 0.6667, 0.1256], ["N", 0.8333, 1.0, 0.1256], ["N", 0.6667, 0.1667, 0.1256], ["N", 0.8333, 0.5, 0.1256], ["N", 0.0, 0.8333, 0.1256], ["N", 1.0, 0.3333, 0.1256], ["Ga", 0.1667, 0.6667, 0.1678], ["Ga", 0.3333, 1.0, 0.1678], ["Ga", 0.1667, 0.1667, 0.1678], ["Ga", 0.3333, 0.5, 0.1678], ["Ga", 0.5, 0.8333, 0.1678], ["Ga", 0.5, 0.3333, 0.1678], ["Ga", 0.6667, 0.6667, 0.1678], ["Ga", 0.8333, 1.0, 0.1678], ["Ga", 0.6667, 0.1667, 0.1678], ["Ga", 0.8333, 0.5, 0.1678], ["Ga", 0.0, 0.8333, 0.1678], ["Ga", 1.0, 0.3333, 0.1678], ["N", 0.0, 0.5, 0.1816], ["N", 0.1667, 0.8333, 0.1816], ["N", 0.0, 0.0, 0.1816], ["N", 0.1667, 0.3333, 0.1816], ["N", 0.3333, 0.6667, 0.1816], ["N", 0.3333, 0.1667, 0.1816], ["N", 0.5, 0.5, 0.1816], ["N", 0.6667, 0.8333, 0.1816], ["N", 0.5, 0.0, 0.1816], ["N", 0.6667, 0.3333, 0.1816], ["N", 0.8333, 0.6667, 0.1816], ["N", 0.8333, 0.1667, 0.1816], ["Ga", 0.0, 0.5, 0.2237], ["Ga", 0.1667, 0.8333, 0.2237], ["Ga", 0.0, 0.0, 0.2237], ["Ga", 0.1667, 0.3333, 0.2237], ["Ga", 0.3333, 0.6667, 0.2237], ["Ga", 0.3333, 0.1667, 0.2237], ["Ga", 0.5, 0.5, 0.2237], ["Ga", 0.6667, 0.8333, 0.2237], ["Ga", 0.5, 0.0, 0.2237], ["Ga", 0.6667, 0.3333, 0.2237], ["Ga", 0.8333, 0.6667, 0.2237], ["Ga", 0.8333, 0.1667, 0.2237], ["N", 0.1667, 0.6667, 0.2375], ["N", 0.3333, 1.0, 0.2375], ["N", 0.1667, 0.1667, 0.2375], ["N", 0.3333, 0.5, 0.2375], ["N", 0.5, 0.8333, 0.2375], ["N", 0.5, 0.3333, 0.2375], ["N", 0.6667, 0.6667, 0.2375], ["N", 0.8333, 1.0, 0.2375], ["N", 0.6667, 0.1667, 0.2375], ["N", 0.8333, 0.5, 0.2375], ["N", 0.0, 0.8333, 0.2375], ["N", 1.0, 0.3333, 0.2375], ["H", 0.3333, 1.0, 0.2595], ["H", 0.1667, 0.1667, 0.2595], ["H", 0.3333, 0.5, 0.2595], ["H", 0.5, 0.8333, 0.2595], ["H", 0.6667, 0.6667, 0.2595], ["H", 0.6667, 0.1667, 0.2595], ["H", 0.8333, 0.5, 0.2595], ["H", 0.0, 0.8333, 0.2595], ["H", 1.0, 0.3333, 0.2595], ["O", 0.1953, 0.1981, 0.909], ["O", 0.5212, 0.9786, 0.9023], ["Y", 0.314, 0.1903, 0.87], ["La", 0.6037, 0.3272, 0.7448], ["Y", 0.1731, 0.4396, 0.6783], ["Y", 0.518, 0.1232, 0.6707], ["O", 0.9254, 0.7223, 0.8462], ["O", 0.8642, 0.3661, 0.739], ["La", 0.0297, 0.2755, 0.9215], ["La", 0.4501, 0.3539, 0.8084], ["Y", 0.5155, 0.617, 0.7464], ["O", 0.697, 0.1082, 0.6901], ["O", 0.5383, 0.5077, 0.9624], ["O", 0.898, 0.3858, 0.8452], ["O", 0.6354, 0.3375, 0.697], ["O", 0.9579, 0.1288, 0.8676], ["O", 0.6421, 0.4738, 0.84], ["O", 0.1601, 0.3041, 0.6446], ["O", 0.317, 0.3736, 0.8503], ["Y", 0.4039, 0.9136, 0.7363], ["Y", 0.192, 0.937, 0.7941], ["O", 0.5796, 0.982, 0.8368], ["O", 0.7909, 0.6042, 0.7481], ["La", 0.9526, 0.0569, 0.7947], ["La", 0.0657, 0.6241, 0.8587], ["La", 0.1972, 0.1382, 0.6781], ["O", 0.8648, 0.2503, 0.6397], ["O", 0.4913, 0.2729, 0.9017], ["O", 0.3834, 0.1148, 0.7811], ["O", 0.1332, 0.4327, 0.8887], ["O", 0.8208, 0.8475, 0.894], ["O", 0.3981, 0.7687, 0.7031], ["Y", 0.3599, 0.5815, 0.871], ["Y", 0.6912, 0.3394, 0.8669], ["La", 0.1439, 0.985, 0.9333], ["O", 0.2931, 0.6419, 0.6473], ["O", 0.0903, 0.3056, 0.7958], ["O", 0.2632, 0.3371, 0.7035], ["Y", 0.1993, 0.3286, 0.7495], ["La", 0.7069, 0.7137, 0.9368], ["O", 0.2051, 0.8298, 0.9583], ["O", 0.8599, 0.6583, 0.9599], ["O", 0.211, 0.5591, 0.8333], ["O", 0.6986, 0.8316, 0.7586], ["O", 0.2374, 0.8226, 0.8264], ["Y", 0.8048, 0.1378, 0.7335], ["Y", 0.5656, 0.1645, 0.9304], ["O", 0.9972, 0.1094, 0.7463], ["O", 0.5061, 0.5732, 0.9047], ["Y", 0.6985, 0.6481, 0.8674], ["O", 0.9699, 0.9927, 0.9588], ["O", 0.3692, 0.1894, 0.6462], ["O", 0.787, 0.6227, 0.6433], ["Y", 0.9948, 0.6165, 0.7361], ["Y", 0.8476, 0.4771, 0.9349], ["O", 0.5927, 0.1081, 0.747], ["Y", 0.8529, 0.0744, 0.6645], ["O", 0.4523, 0.8514, 0.7822], ["O", 0.207, 0.3533, 0.9582], ["O", 0.4749, 0.1643, 0.8457], ["Y", 0.9264, 0.8084, 0.6661], ["Y", 0.3912, 0.3647, 0.932], ["Y", 0.8411, 0.3539, 0.6802], ["O", 0.0088, 0.4615, 0.9583], ["La", 0.3877, 0.7991, 0.935], ["O", 0.5672, 0.6043, 0.7948], ["O", 0.2, 0.7946, 0.7562], ["O", 0.0047, 0.5944, 0.7877], ["Y", 0.8798, 0.8478, 0.7356], ["Y", 0.2423, 0.6656, 0.79], ["O", 0.8763, 0.9397, 0.6951], ["O", 0.7735, 0.1107, 0.7874], ["O", 0.4505, 0.9411, 0.6441], ["O", 0.7755, 0.2723, 0.9089], ["Y", 0.5974, 0.4728, 0.6676], ["O", 0.3339, 0.0008, 0.698], ["O", 0.5935, 0.8022, 0.9619], ["O", 0.5578, 0.7351, 0.8538], ["O", 0.587, 0.6225, 0.6997], ["O", 0.0523, 0.554, 0.6891], ["O", 0.9735, 0.2623, 0.6949], ["O", 0.9814, 0.8672, 0.7784], ["Y", 0.3841, 0.9348, 0.862], ["O", 0.6951, 0.8681, 0.6433], ["O", 0.8102, 0.8808, 0.8294], ["O", 0.4839, 0.5436, 0.6422], ["O", 0.67, 0.3334, 0.7937], ["La", 0.811, 0.6441, 0.7989], ["O", 0.2869, 0.5522, 0.7551], ["Y", 0.2321, 0.7806, 0.6753], ["Y", 0.9972, 0.9367, 0.8598], ["La", 0.895, 0.3588, 0.7933], ["O", 0.6804, 0.33, 0.9617], ["O", 0.6644, 0.327, 0.6444], ["Y", 0.5587, 0.0892, 0.7974], ["O", 0.0067, 0.012, 0.6433], ["O", 0.2889, 0.7312, 0.8879], ["O", 0.4176, 0.3835, 0.7579], ["O", 0.7879, 0.5385, 0.8949], ["O", 0.5073, 0.0003, 0.962], ["O", 0.197, 0.9614, 0.8833], ["O", 0.0081, 0.7799, 0.7061], ["La", 0.7184, 0.9815, 0.8731], ["Y", 0.6083, 0.8175, 0.8066], ["O", 0.1521, 0.076, 0.8275], ["Y", 0.515, 0.7303, 0.6693], ["Y", 0.0961, 0.3264, 0.8446], ["O", 0.1188, 0.8277, 0.6439], ["O", 0.3484, 0.1648, 0.9581]]}, "definitions": "The barrier for holes is the channel's valence edge less the insulator's, and that for electrons is the insulator's conduction edge less the channel's. By our own rule, the glass's valence edge passes over one filled level for every 20 anions, which in oxides usually puts it 0.2 to 0.7 eV under the highest, and with nitrogen can put it further. Its conduction edge passes over up to as many empty levels that are spread over fewer than ten atoms.", "run_times": ["r²SCAN and HSE06 on the channel's crystal (4 atoms): 11 s on 16 vCPUs (Intel Xeon).", "melt, quench and vibrations of the glass with PET-MAD, 6 runs (100 atoms): 832 to 2,597 s each on 4 vCPUs (AMD EPYC, Intel Xeon).", "r²SCAN relaxation of the glass in the DFT code, 6 runs (100 atoms): 227 to 1,230 s each on 16 vCPUs (AMD EPYC, Intel Xeon).", "levels of the glass in the DFT code, once with HSE06 and twice with dielectric-dependent PBE0, 6 runs (100 atoms): 257 to 432 s each on 16 vCPUs (AMD EPYC, Intel Xeon).", "melt and quench of the insulator on the channel with PET-MAD, 10 runs (277 atoms): 677 to 1,670 s each on 16 vCPUs (AMD EPYC, Intel Xeon).", "r²SCAN relaxation of the stack in the DFT code, 10 runs (367 atoms): 341 to 1,315 s each on 16 vCPUs (Intel Xeon)."]}